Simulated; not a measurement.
{"formula": "Mg8Pd2Ga", "space_group": "Cm", "property": "relaxed structure and formation energy", "method": {"name": "r²SCAN", "program": "dft", "known_error": "On alloys and other crystals with few anions or none in our tests, it missed measured formation enthalpies by 0.05 eV per atom and volumes by 1.5% on average. Its competing phases and elements may have used any of our builds. Put on one zero, their energies agreed within 0.13 meV per atom in nine of ten, but about one magnetic run in fifty ended in another state."}, "notes": ["DFT took every step of the relaxation. No distortion of lower symmetry was looked for, except any that an order of spins or orbitals brings, so the crystal may be unstable against one.", "The hull is built from a list of measured and predicted phases of these elements, in the same method. Most of those were relaxed by a learned potential and then loosely by DFT, which in a few left the potential's cell as it was.", "In our tests the cohesive energies of 22 transition metals missed by 0.4 eV per atom on average, and a compound carries its elements' errors in proportion.", "The states at the Fermi level are averaged over about 0.1 eV.", "A label such as Mg1 counts that element's sites, in the structure's order.", "The formation energy is relative to hcp Mg, fcc Pd (ferromagnetic in r²SCAN, unlike the real metal; the moments lower that metal by about 10 meV per Pd atom) and α-Ga.", "Our list of phases has no other structure of this formula, so none was compared."], "caution": "Some of these results are doubtful; see the notes after them.", "values": {"formation_energy_eV_per_atom": -0.332, "energy_above_hull_meV_per_atom": 23, "cohesive_energy_eV_per_atom": 2.58, "band_gap_eV": 0.0, "states_at_fermi_level_per_eV_per_atom": 0.28, "unenhanced_sommerfeld_coefficient_mJ_per_K2_per_mol_of_atoms": 0.65, "density_g_per_cm3": 3.74, "volume_Å3_per_atom": 19.23, "magnetic_order": "none", "dimensions_of_bonding": 3, "is_polar": true, "nearest_neighbours_Å": {"Mg–Pd": 2.66, "Mg–Ga": 2.76}, "neighbours": {"Mg1 and Mg8": "2 Pd at 2.73 to 2.86 Å, 1 Ga at 2.79 to 2.81 Å and 8 Mg at 2.93 to 3.51 Å [more Pd from 3.44 Å]", "Mg2": "3 Pd (1 at 2.72 and 2 at 2.85 Å), 10 Mg at 2.98 to 3.51 Å and 1 Ga at 3.27 Å", "Mg3 and Mg5": "1 Pd at 2.66 to 2.72 Å, 8 Mg at 2.96 to 3.60 Å and 2 Ga at 2.76 to 3.06 Å [more Pd from 3.48 Å]", "Mg4": "2 Pd at 2.70 and 2.79 Å, 2 Ga at 2.90 Å and 8 Mg at 3.03 to 3.30 Å", "Mg6": "3 Pd (1 at 2.73 and 2 at 2.76 Å) and 9 Mg at 2.92 to 3.54 Å", "Mg7": "3 Pd (1 at 2.69 and 2 at 2.90 Å), 1 Ga at 2.76 Å and 8 Mg at 2.92 to 3.30 Å [distorted cuboctahedron]", "Pd1": "9 Mg at 2.70 to 2.90 Å", "Pd2": "8 Mg at 2.66 to 2.85 Å [distorted cube]", "Ga": "10 Mg at 2.76 to 3.27 Å"}, "lowest_mixture_of_other_formulas": [{"formula": "Mg26Pd7", "space_group": "Fm-3", "share_of_atoms": 0.484, "formation_energy_eV_per_atom": -0.366, "structure_is_by_analogy": true}, {"formula": "Mg4PdGa", "space_group": "I422", "share_of_atoms": 0.475, "formation_energy_eV_per_atom": -0.362, "structure_is_from": "Alexandria"}, {"formula": "Mg5Ga2", "space_group": "Ibam", "share_of_atoms": 0.041, "formation_energy_eV_per_atom": -0.142, "structure_is_from": "the Materials Project"}], "energy_above_that_mixture_meV_per_atom": 23, "lower_form_from_a_second_start": {"space_group": "C2/m", "cell": {"a": 15.177, "b": 4.528, "c": 6.677, "beta": 113.44}, "sites": [["Mg", "4i", 0.1131, 0, 0.447], ["Mg", "4i", 0.1712, 0, 0.9296], ["Mg", "4i", 0.3185, 0, 0.7453], ["Mg", "4i", 0.4758, 0, 0.251], ["Pd", "4i", 0.3161, 0, 0.3322], ["Ga", "2a", 0, 0, 0]]}}, "structure": {"cell": {"a": 15.366, "b": 4.528, "c": 6.635, "beta": 113.61}, "sites": [["Mg", "2a", 0, 0, 0], ["Mg", "2a", 0.0446, 0, 0.5623], ["Mg", "2a", 0.2034, 0, 0.0653], ["Mg", "2a", 0.3572, 0, 0.8624], ["Mg", "2a", 0.41, 0, 0.38], ["Mg", "2a", 0.6124, 0, 0.2521], ["Mg", "2a", 0.6876, 0, 0.732], ["Mg", "2a", 0.8236, 0, 0.5224], ["Pd", "2a", 0.2035, 0, 0.4756], ["Pd", "2a", 0.5269, 0, 0.8034], ["Ga", "2a", 0.8458, 0, 0.1245]], "relaxed_in": "r²SCAN", "before_relaxation": {"source": "a calculated one from the Alexandria database", "space_group": "P1", "cell": {"a": 4.597, "b": 6.628, "c": 8.004, "alpha": 112.24, "beta": 106.13, "gamma": 90.04}, "sites": [["Mg", "1a", 0, 0, 0], ["Mg", "1a", 0.04, 0.5541, 0.0844], ["Mg", "1a", 0.2005, 0.0496, 0.4044], ["Mg", "1a", 0.3549, 0.8497, 0.7099], ["Mg", "1a", 0.4087, 0.3623, 0.8208], ["Mg", "1a", 0.6158, 0.2343, 0.234], ["Mg", "1a", 0.6792, 0.7141, 0.3646], ["Mg", "1a", 0.8249, 0.5214, 0.6531], ["Pd", "1a", 0.1989, 0.4632, 0.4028], ["Pd", "1a", 0.5196, 0.7887, 0.0429], ["Ga", "1a", 0.8396, 0.1098, 0.6803]]}}, "notes_on_the_results": {"notes": ["The crystal's relaxation began in space group P1 with 11 atoms in the primitive cell, and ended within 0.03 Å of the higher symmetry of space group Cm.", "Started from a learned potential's guess instead, DFT relaxes the crystal into another form, with space group C2/m and 19.13 Å³ per atom, which is 7 meV per atom lower, and which the energy above the hull doesn't count.", "Neighbours in that form: Mg1 has 3 Pd (2 at 2.68 and 1 at 3.46 Å), 1 Ga at 2.79 Å and 6 Mg (1 at 2.96, 3 at 2.98 and 2 at 3.00 Å). Mg2 has 3 Pd (1 at 2.71 and 2 at 2.91 Å), 1 Ga at 2.82 Å and 8 Mg at 2.95 to 3.15 Å [distorted cuboctahedron]. Mg3 has 3 Pd (1 at 2.74 and 2 at 2.95 Å), 8 Mg at 2.95 to 3.27 Å and 2 Ga at 3.45 Å. Mg4 has 2 Pd at 2.68 and 3.27 Å, 2 Ga at 2.93 Å and 7 Mg at 3.00 to 3.27 Å. Pd has 11 Mg at 2.68 to 3.46 Å. Ga has 12 Mg (8 at 2.79 to 2.93 and 4 at 3.45 Å) [distorted cuboctahedron].", "The other values and the later notes are of the crystal, and not of that form.", "The relaxed crystal is itself among the listed phases, one from Alexandria.", "No moments survive from a start with parallel spins."]}, "run_times": {"relaxation_and_ground_state": ["The learned potential PET-MAD, first guess at the structure, which DFT may not use (11 atoms): 16 s on 4 vCPUs (AMD EPYC).", "r²SCAN single point, 2 runs (11 atoms, 48 k-points, spin-polarised): 30 to 33 s each on 4 vCPUs (AMD EPYC).", "r²SCAN single point, 4 runs (11 atoms, 200 k-points, light settings): from 9 s to 21 s (spin-polarised) on 16 vCPUs (AMD EPYC), summing to 55 s.", "r²SCAN relaxation, 5 runs (11 atoms): from 11 s (80 k-points, 4 steps) to 35 s (200 k-points, 7 steps) on 16 vCPUs (AMD EPYC), summing to 2.4 min.", "r²SCAN single point with band energies (11 atoms, 240 k-points, bands at 516 k-points): 32 s on 16 vCPUs (AMD EPYC).", "Together these used 67 vCPU-minutes."]}}